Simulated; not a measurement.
{"formula": "AlBO3", "space_group": "R-3c", "property": "infrared spectrum", "method": {"name": "r²SCAN, from the harmonic vibrations at Γ and the Born charges", "program": "dft", "known_error": "In our tests of r²SCAN on 200 measured infrared and Raman lines of 41 crystals, half of the frequencies were within 1.6% and nine in ten within 7%, soft ones worst, but no intensity was compared with a measurement."}, "notes": ["By symmetry, the optical modes are A1g + 4Eg, seen in Raman spectra alone; 3A2u + 5Eu, seen in infrared spectra alone; and 2A1u + 3A2g, seen in neither.", "Only a few kinds of bond are examined in naming a mode's motion, so it may also stretch others.", "The lines are at their harmonic, transverse frequencies. Stability away from Γ wasn't calculated. Intensities are areas, averaged over directions and for a mole of the formula as it's written. A relative one has the largest as 100, and is null where symmetry forbids the line. Brackets give the direction of the field that is absorbed. Only the main shares of the kinetic energy are given.", "The remaining notes are on the crystal's structure and ground state.", "The gap in r²SCAN is typically 20 to 30% too narrow, by our tests."], "structure": {"cell": {"a": 4.465, "c": 13.753}, "sites": [["Al", "6b", 0, 0, 0], ["B", "6a", 0, 0, 0.25], ["O", "18e", 0.3085, 0, 0.25]], "relaxed_in": "r²SCAN", "starting_structure": "a measured one from the Crystallography Open Database"}, "values": {"infrared_active_lines": 8, "strongest_line_cm-1": 1259, "its_intensity_km_per_mol": 2150, "total_intensity_km_per_mol": 4520, "highest_polar_longitudinal_frequency_cm-1": 1452, "lines": [{"frequency_cm-1": 322, "symmetry": "Eg", "relative_intensity": null, "raman_active": true, "kinetic_energy": "O 85%, B 15%", "motion": "shifts BO₃ groups"}, {"frequency_cm-1": 341, "symmetry": "Eu (⊥ c)", "relative_intensity": 6, "raman_active": false, "kinetic_energy": "O 86%", "motion": "turns BO₃ groups"}, {"frequency_cm-1": 367, "symmetry": "A2u (∥ c)", "relative_intensity": 19, "raman_active": false, "kinetic_energy": "Al 56%, O 41%"}, {"frequency_cm-1": 404, "symmetry": "Eu (⊥ c)", "relative_intensity": 0, "raman_active": false, "kinetic_energy": "Al 88%", "motion": "stretches Al–O"}, {"frequency_cm-1": 447, "symmetry": "Eg", "relative_intensity": null, "raman_active": true, "kinetic_energy": "O 99%", "motion": "turns BO₃ groups"}, {"frequency_cm-1": 450, "symmetry": "A2g", "relative_intensity": null, "raman_active": false, "kinetic_energy": "O 64%, B 36%", "motion": "shifts BO₃ groups"}, {"frequency_cm-1": 474, "symmetry": "Eu (⊥ c)", "relative_intensity": 55, "raman_active": false, "kinetic_energy": "Al 65%, O 31%", "motion": "stretches Al–O"}, {"frequency_cm-1": 503, "symmetry": "A2u (∥ c)", "relative_intensity": 2, "raman_active": false, "kinetic_energy": "O 73%", "motion": "turns BO₃ groups"}, {"frequency_cm-1": 503, "symmetry": "A1u", "relative_intensity": null, "raman_active": false, "kinetic_energy": "Al 99%", "motion": "stretches Al–O"}, {"frequency_cm-1": 542, "symmetry": "A2g", "relative_intensity": null, "raman_active": false, "kinetic_energy": "O 83%, B 17%", "motion": "turns BO₃ groups"}, {"frequency_cm-1": 693, "symmetry": "Eg", "relative_intensity": null, "raman_active": true, "kinetic_energy": "O 92%", "motion": "bends BO₃ groups"}, {"frequency_cm-1": 702, "symmetry": "A2u (∥ c)", "relative_intensity": 22, "raman_active": false, "kinetic_energy": "B 70%, O 29%", "motion": "bends BO₃ groups"}, {"frequency_cm-1": 724, "symmetry": "Eu (⊥ c)", "relative_intensity": 7, "raman_active": false, "kinetic_energy": "O 90%", "motion": "bends BO₃ groups"}, {"frequency_cm-1": 765, "symmetry": "A2g", "relative_intensity": null, "raman_active": false, "kinetic_energy": "O 53%, B 47%", "motion": "bends BO₃ groups"}, {"frequency_cm-1": 936, "symmetry": "A1g", "relative_intensity": null, "raman_active": true, "kinetic_energy": "O 100%", "motion": "stretches B–O symmetrically"}, {"frequency_cm-1": 961, "symmetry": "A1u", "relative_intensity": null, "raman_active": false, "kinetic_energy": "O 99%", "motion": "stretches B–O symmetrically"}, {"frequency_cm-1": 1259, "symmetry": "Eu (⊥ c)", "relative_intensity": 100, "raman_active": false, "kinetic_energy": "B 73%, O 26%", "motion": "stretches B–O antisymmetrically"}, {"frequency_cm-1": 1265, "symmetry": "Eg", "relative_intensity": null, "raman_active": true, "kinetic_energy": "B 76%, O 24%", "motion": "stretches B–O antisymmetrically"}]}, "ground_state": {"method": "r²SCAN", "program": "dft", "energy_above_hull_meV_per_atom": 2, "magnetic_order": "none"}, "notes_on_the_results": {"notes": ["The Born charges, as means over directions and each element's atoms, are 3.17 for Al, 2.27 for B and −1.81 for O. A line's dipole needn't follow from the mean Born charges, since their principal values run from 1.32 to 2.75 for B and from −2.35 to −1.28 for O."]}, "run_times": {"this_property": ["r²SCAN DFPT Γ-point phonons, permittivity and Born charges with their ground state (10 atoms, 100 k-points, further k-points of its own for the field's response): 14 s on 4 vCPUs (AMD EPYC)."]}}